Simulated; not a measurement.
{"formula": "NaSr2InCl8", "space_group": "P2/m", "property": "refractive index and optical absorption", "method": {"name": "r²SCAN+rVV10 by independent particles, moved to HSE06's gap, without excitons, local fields, phonons or spin–orbit coupling", "program": "dft", "known_error": "In our tests on 54 crystals with direct gaps over 1.2 eV, it missed the refractive index measured below the gap by 3% on average, while Abbe numbers were about a quarter too high, and absorption near the edge was often only half the measured."}, "notes": ["The onsets rest on HSE06's gap, which is too narrow in such halides, and leave out excitons, which lower a real edge and so take back part of that error. In our tests on five, that gap lay from 1.5 eV under the measured edge of absorption to 0.3 above it.", "The remaining notes are on the crystal's structure and ground state.", "The gap of a halide in r²SCAN+rVV10 is typically 25 to 35% too narrow, by our tests."], "structure": {"cell": {"a": 6.228, "b": 8.532, "c": 6.444, "beta": 90.97}, "sites": [["Na", "1a", 0, 0, 0], ["Sr", "2l", 0.5, 0.2485, 0.5], ["In", "1b", 0, 0.5, 0], ["Cl", "2m", 0.2533, 0, 0.3365], ["Cl", "2n", 0.2318, 0.5, 0.3339], ["Cl", "4o", 0.2285, 0.2821, 0.86]], "relaxed_in": "r²SCAN+rVV10", "starting_structure": "a calculated one from the Alexandria database"}, "values": {"refractive_index_at_long_wavelengths": 1.68, "electronic_permittivity": 2.83, "refractive_index_at_589_nm": 1.71, "refractive_index_at_589_nm_by_polarisation": {"at 11° from c": 1.7, "at 10° from a": 1.7, "along b": 1.72}, "birefringence_at_long_wavelengths": 0.024, "birefringence_at_589_nm": 0.026, "abbe_number": 40, "onset_of_direct_absorption_at_1_per_μm_eV": 4.97, "onset_above_band_gap_eV": 0.13, "onset_of_direct_absorption_at_10_per_μm_eV": 5.4, "direct_absorption_at_589_nm_per_μm": 0, "efficiency_of_an_ideal_solar_cell_0.5_μm_thick_by_direct_absorption_percent": 0.0}, "ground_state": {"method": "r²SCAN+rVV10", "program": "dft", "energy_above_hull_meV_per_atom": 65, "magnetic_order": "none"}, "notes_on_the_results": {"notes": ["Every transition is moved up by 0.83 eV, which makes the least direct gap 4.94 eV, as in HSE06. The band gap in HSE06 is 4.84 eV, and without phonons nothing is absorbed between the two.", "The transition across r²SCAN+rVV10's least direct gap, at Γ, is weak: its Kane energy 2|p|²/m is 0.91 eV, as a mean over polarisations. The first transition at that point whose mean Kane energy is 1 eV or more lies 2.11 eV higher.", "Some polarisation reaches 1 per μm at 4.94 eV, and at 5.12 eV all of them do, a spread of 0.18 eV. The first polarisation lies at 35° from a and the last along b, 90° apart.", "Up to 12 eV, the mean ε₂, smoothed by 0.1 eV, has 5 peaks, of which the lowest in energy and the most prominent are 0.63 at 5.4 eV, 0.71 at 6.4 eV, 3.1 at 7.8 eV and 4.0 at 9.2 eV."]}, "run_times": {"this_property": ["HSE06 single point with band energies (12 atoms, 20 k-points, bands at 8 k-points): 15 s on 16 vCPUs (Intel Xeon).", "r²SCAN+rVV10 single point with independent-particle optics (12 atoms, 60 k-points, 120 bands, k·p interpolation between the k-points): 1.8 min on 4 vCPUs (Intel Xeon).", "r²SCAN+rVV10 single point with independent-particle optics (12 atoms, 60 k-points, 1 k-point for the optics, 40 empty bands): 72 s on 4 vCPUs (Intel Xeon).", "Together these used 16 vCPU-minutes."]}}